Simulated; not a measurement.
{"formula": "FeIr", "space_group": "I4_1/amd", "property": "magnetic ground state among collinear orders", "method": {"name": "r²SCAN", "program": "dft", "known_error": "On metals of V to Ni other than oxides and halides in our tests, it told rightly whether a magnet has a net moment or is an antiferromagnet in 82 of 96, made strong magnets' net moments 14% too large on average, and gave moments to 13 of 22 that have no magnetic order. Its competing phases and elements may have used any of our builds. Put on one zero, their energies agreed within 0.13 meV per atom in nine of ten, but about one magnetic run in fifty ended in another state."}, "notes": ["The moments are spins alone, and a site's is that within a sphere whose radius is about 0.4 of its atom's shortest bond.", "The values with spin–orbit coupling rest on a further run, with no atom moved and the spins started along c. All the others leave it out.", "r²SCAN puts the magnetic metals Cr, Fe and Co too low in energy beside many of their compounds, so one that has been made can seem unstable, most of all where that element is among its competing phases.", "Plain r²SCAN's moments in the antiferromagnetic metals that we tested were about right where the measured ones are large, but 1 to 2 μB too high where those are about 2 μB or less. Plain r²SCAN also gives moments, small or large, to many metals that have no magnetic order."], "caution": "Some of these results are doubtful; see the notes after them.", "structure": {"origin_choice": 2, "cell": {"a": 3.683, "c": 7.801}, "sites": [["Fe", "4a", 0, 0.75, 0.125], ["Ir", "4b", 0, 0.25, 0.375]], "relaxed_in": "r²SCAN", "starting_structure": "a calculated one from the Alexandria database"}, "values": {"magnetic_order": "antiferromagnetic", "kind_of_order_is_decided_in_this_method": true, "net_moment_μB_per_formula_unit": 0.0, "site_moments_μB": {"Fe": [3.05, -3.05], "Ir": [0.15, -0.15]}, "with_spin_orbit": {"sizes_of_spin_moments_μB": {"Fe": 3.04}}, "without_it_on_the_same_k_points": {"sizes_of_spin_moments_μB": {"Fe": 3.05}}, "list_of_orders": [{"order": "the ground state's order (spins opposed in 3/4 of the Fe–Fe pairs at 2.67 Å and 1/4 at 6.04 Å)", "energy_meV_per_magnetic_atom": -48}, {"order": "spins opposed in 3/4 of the Fe–Fe pairs at 2.67 Å and 3/4 at 6.04 Å", "energy_meV_per_magnetic_atom": -8.6}, {"order": "spins opposed in 1/4 of the Fe–Fe pairs at 2.67 Å and 1/4 at 6.04 Å", "energy_meV_per_magnetic_atom": -1.0}, {"order": "parallel spins", "energy_meV_per_magnetic_atom": 0}, {"order": "spins opposed in all of the Fe–Fe pairs at 2.67 Å and all at 6.04 Å", "energy_meV_per_magnetic_atom": 124}]}, "ground_state": {"method": "r²SCAN", "program": "dft", "energy_above_hull_meV_per_atom": 104}, "notes_on_the_results": {"notes": ["By their coarse meshes of k-points, the list's energies can be several meV off.", "The crystal lies 104 meV per atom above another structure of this formula, one built by analogy with a form of FeRh, in space group Pm-3m.", "Spins are opposed in 3/4 of the Fe–Fe pairs at 2.68 Å and in half at 3.68 Å.", "This is the lowest state found from nine collinear starts. The list's distances and energies, per Fe, are from rougher runs with fewer k-points, on the structure relaxed from parallel spins. With the two compared states relaxed and with the full k-points, this state lies 62 meV per Fe below parallel spins. The list leaves out further states, from +11.1 up.", "In its magnetic order, a distortion strains the crystal by up to 1.1% and shifts atoms by up to 0.02 Å, which is averaged out in the structure that is given."]}}